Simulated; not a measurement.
{"formula": "ScCoRuAl", "space_group": "F-43m", "property": "optical response and colour of a metal", "method": {"name": "r²SCAN", "program": "dft", "known_error": "In our tests on 21 metals, its reflectance near 633 nm missed the measured one by 4 percentage points in the median, but by 19 to 28 in copper, TiN and AuAl₂, and in an earlier test by 38 in VN."}, "notes": ["The spectrum is that of independent particles, without local fields or spin–orbit coupling. The free electrons' damping isn't calculated, but taken as 0.1 eV. The transitions between bands are smeared by 0.1 eV, and their lifetimes, which would smooth peaks and dips, are left out.", "A reflectance is a flat surface's at normal incidence, and the colour is that of its mirror reflection in daylight. They and ε are means over polarisations. The film is free-standing and has that mean ε, and the sunlight is AM1.5G. The sphere is far smaller than the wavelength, and a value for a range is a mean over photon energy. The dip is the lowest clear local minimum from 390 to 750 nm, and its place is only rough.", "These are the figures of the magnetic order that is given, and can change much with that order. The plasma energy and colour can be far off if the moments are false. Its magnetic order, with its orbitals, has less symmetry than the structure, and so adds to any difference between polarisations. Domains, or warmth, would average that part out.", "The lowest plasmon is taken as the first energy at which ε₁ rises through zero with an ε₂ under 2, or under 5 if that zero is sharp. The strongest peak of energy loss can lie far higher. Over 8 eV ε₁ often grazes zero, so the plasmon can be many eV wide, and another zero could have counted. Its energy hasn't been tested against measurement.", "The remaining notes are on the crystal's structure and ground state.", "r²SCAN puts the magnetic metals Cr, Fe and Co too low in energy beside many of their compounds, so one that has been made can seem unstable, most of all where that element is among its competing phases.", "r²SCAN can give a metal moments that are too large, or that the real one lacks, and can choose the wrong order."], "structure": {"cell": {"a": 6.097}, "sites": [["Sc", "4a", 0, 0, 0], ["Co", "4c", 0.25, 0.25, 0.25], ["Ru", "4d", 0.75, 0.75, 0.75], ["Al", "4b", 0.5, 0.5, 0.5]], "relaxed_in": "r²SCAN", "starting_structure": "a calculated one from the Open Quantum Materials Database"}, "values": {"unscreened_plasma_energy_of_free_electrons_eV": 3.48, "polarisation_of_plasmon_and_onset": "in the direction in which the crystal conducts best", "lowest_plasmon_eV": 15.53, "interband_onset_eV": null, "reflectance_percent": {"450 nm": 40, "550 nm": 45, "633 nm": 48, "650 nm": 55}, "permittivity_at_633_nm": {"ε1": -1.8, "ε2": 11}, "dip_in_reflectance": {"wavelength_nm": 420, "reflectance_percent": 38}, "interband_ε2": {"0.5 eV": 58, "0.75 eV": 39, "1 eV": 23, "1.25 eV": 35, "1.5 eV": 35, "2 eV": 11, "3 eV": 11, "5 eV": 13}, "plasmonic_quality_−ε1/ε2_at_633_nm": 0.16, "colour_CIELAB": {"L*": 73, "a*": -1, "b*": 5, "C*": 5}, "sunlight_absorbed_by_an_opaque_piece_percent": 45, "daylight_through_a_10_nm_film_percent": 32, "width_of_hyperbolic_range_eV": null, "absorption_of_a_small_sphere_in_water_um2_per_um3": {"400 to 700 nm": 17, "700 to 1350 nm": 4.5}, "mean_interband_ε2_from_800_to_2500_nm": 36}, "ground_state": {"method": "r²SCAN", "program": "dft", "energy_above_hull_meV_per_atom": 54, "magnetic_order": "antiferromagnetic"}, "notes_on_the_results": {"notes": ["The free electrons' plasma energy is 3.48 eV (3.6 at 44° from a, 3.6 at 35° from b and 3.2 at 55° from c). The plasmon is given for light polarised in the direction in which the crystal conducts best. That polarisation's ε₁ first rises through zero at 0.98 eV, but with an ε₂ of 24 that is too damped to count as a plasmon. The lowest zero that is sharp, or has little loss, is the plasmon at 15.53 eV.", "Up to 8 eV, the mean ε₂ of the transitions between bands has local peaks of 40 at 1.4 eV and 17 at 4.4 eV. For light polarised in the direction in which the crystal conducts best, the ε₂ of the transitions between bands is already over 1 at 0.3 eV, the lowest energy that is looked at, so no onset is given. A clear window, in which it stays under 1 just above the plasmon, is looked for only where the plasmon lies under 5 eV.", "Between 0.5 and 5 eV, a small sphere of it in water absorbs with its most prominent peak at 1.96 eV, where its cross-section for each volume is 18 μm² per μm³ and ε is −1.8 + 11i for the polarisation that absorbs most. By 5 eV that cross-section has risen further, to 41. The sphere's plasmon needs ε₁ near −3.5 and a small ε₂.", "From 0.90 eV to 0.97 eV, ε₁ is negative for one polarisation and positive for another. But to count as hyperbolic it has to be larger in size than ε₂ in both, and no such range is 0.05 eV wide. Within that stretch it comes nearest at 0.94 eV, where ε is −3.5 + 25i at 35° from a and 4.1 + 24i at 55° from c.", "The order of its spins splits polarisations that the structure makes alike, so its contrast between polarisations and any hyperbolic range may owe something to that order, and aren't given as values."]}, "run_times": {"this_property": ["r²SCAN single point with independent-particle optics (8 atoms, 2,048 k-points, 114 bands, k·p interpolation between the k-points, spin-polarised): 1.7 min on 16 vCPUs (AMD EPYC)."]}}